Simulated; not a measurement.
{"formula": "AgVO3", "space_group": "Cm", "property": "point defect", "of": {"defect": "interstitial V"}, "method": {"name": "r²SCAN supercell at one k-point, searched from several starting structures in PBEsol, relaxed in VASP, given its energies by single points in our DFT code, corrected for its size, and set against HSE06's band edges", "program": "VASP 6.6.1 for the supercells' structures, with our DFT code for their energies, our DFT code for the band edges and the permittivity, and pydefect 0.10.1 for the correction", "known_error": "This sort of defect wasn't checked systematically, but donors' levels deeper than 0.1 eV were 0.4 eV from measured ones on average, and anion vacancies' 0.6 eV; formation energies were 0.5 eV off for Schottky and Frenkel pairs, nearly all in halides, and a like calculation of neutral oxygen vacancies was 0.8 eV off. All those tests but the oxygen vacancies' had VASP's energies for the supercells, and not our DFT code's. The cells weren't relaxed again in our DFT code, which would usually change the energies only slightly. A capture's relaxation and emission peak are more sensitive to that."}, "notes": ["Charges from +5 to −1 were calculated, in a supercell of 80 atoms whose images lie 10.5 Å apart. There, at one mean-value k-point, away from Γ, VASP relaxed 39 defect structures with PBEsol, and then, with r²SCAN, the best at each charge that the defect held. A relaxation stops, often at its first step in the second functional, once it is predicted to gain under 4 meV more in the first or 8 meV in the second, and that gain is counted. One that runs out of steps may have up to 50 meV left. The size correction (after Kumagai and Oba) uses a static permittivity of 11 to 22 by axis.", "The remaining notes are on the crystal's structure and ground state.", "r²SCAN puts Cu's and Ag's filled d levels too high, so such a compound's gap is typically 0.8 to 1.5 eV too narrow, and can close."], "structure": {"cell": {"a": 18.106, "b": 3.553, "c": 8.012, "beta": 104.64}, "sites": [["Ag", "2a", 0, 0, 0], ["Ag", "2a", 0.0988, 0, 0.7311], ["Ag", "2a", 0.2973, 0, 0.9079], ["Ag", "2a", 0.5508, 0, 0.3697], ["V", "2a", 0.2294, 0, 0.4303], ["V", "2a", 0.4205, 0, 0.6383], ["V", "2a", 0.6772, 0, 0.0944], ["V", "2a", 0.8719, 0, 0.3021], ["O", "2a", 0.1428, 0, 0.4645], ["O", "2a", 0.2005, 0, 0.1529], ["O", "2a", 0.2894, 0, 0.6247], ["O", "2a", 0.3601, 0, 0.3651], ["O", "2a", 0.4279, 0, 0.8517], ["O", "2a", 0.5129, 0, 0.6302], ["O", "2a", 0.5852, 0, 0.104], ["O", "2a", 0.6712, 0, 0.8814], ["O", "2a", 0.7389, 0, 0.3607], ["O", "2a", 0.8126, 0, 0.1024], ["O", "2a", 0.8989, 0, 0.575], ["O", "2a", 0.9587, 0, 0.27]], "relaxed_in": "r²SCAN", "starting_structure": "a calculated one from the Materials Project"}, "values": {"host_band_gap_eV": 2.85, "stable_charges": [5, 4, 3, 2, 1, 0], "transition_levels": [{"charges": "+5/+4", "above_valence_band_eV": 0.84, "below_conduction_band_eV": 2.01}, {"charges": "+4/+3", "above_valence_band_eV": 0.96, "below_conduction_band_eV": 1.89}, {"charges": "+3/+2", "above_valence_band_eV": 1.22, "below_conduction_band_eV": 1.63}, {"charges": "+2/+1", "above_valence_band_eV": 1.64, "below_conduction_band_eV": 1.21}, {"charges": "+1/0", "above_valence_band_eV": 2.12, "below_conduction_band_eV": 0.73}], "formation_energy_with_fermi_level_at_valence_band_top_eV": {"+5": -2.07, "+4": -1.22, "+3": -0.26, "+2": 0.96, "+1": 2.6, "0": 4.72, "-1": 8.03}, "formation_energy_with_fermi_level_in_mid_gap_eV": 3.82, "growth_for_these_energies": {"chemical_potentials_from_elements_at_0_K_eV": {"V": -6.1}, "in_equilibrium_with": ["elemental Ag", "solid AgV₃O₈ from the Materials Project"]}, "unpaired_electrons": {"+5": 0, "+4": 1, "+3": 2, "+2": 3, "+1": 4, "0": null}, "capture_of_a_carrier": {"charge_before": 3, "captures": "electron", "zero_phonon_line_eV": 1.63, "relaxation_energy_eV": 0.33, "mean_phonon_energy_meV": 76, "huang_rhys_factor": null, "classical_barrier_to_nonradiative_capture_eV": null, "emission_peak_if_radiative_eV": 1.3, "emission_width_at_300_K_eV": 0.39}}, "ground_state": {"method": "r²SCAN", "program": "our DFT code", "energy_above_hull_meV_per_atom": 0, "magnetic_order": "none"}, "notes_on_the_results": {"notes": ["Aligned by the mean electrostatic potential, HSE06's valence-band top lies 0.70 eV below r²SCAN's, and its conduction-band bottom 0.45 eV above r²SCAN's, whose gap is 1.70 eV with the supercell's settings. Unless it is said below, a deep level stays put while those edges move, so its depth changes by that edge's shift.", "The formation energies and levels are from single points in our DFT code with r²SCAN, at the same k-point, on the structures that VASP relaxed: the perfect cell's and the defect's at charges of +5, +4, +3, +2, +1, 0 and −1. The elements' energies are our DFT code's too, as the chemical potentials are. The structures, the spins, the orbitals that decide which states count and the relaxation that follows a capture are VASP's. So are r²SCAN's own gap and band edges above.", "No negative state was found to be stable in the gap (though the crossing (0/−1) lies only 0.46 eV inside the conduction band).", "At a charge of +3, with two unpaired electrons and 72% of the atoms' spin on two V, it has 5 O at 1.71 to 2.01 Å. At a charge of +2, with three unpaired electrons and 70% of the atoms' spin on three V, it has 5 O at 1.74 to 2.03 Å. At a charge of +4, with one unpaired electron and 56% of the atoms' spin on three V, it has 4 O at 1.67 to 1.81 Å, and 3 Ag atoms have moved 0.6 to 0.7 Å off their sites. At a charge of +1, with four unpaired electrons and 83% of the atoms' spin on four V, it has 4 O at 1.78 to 1.82 Å, and 2 O atoms have moved 0.7 to 0.8 Å towards it. At a charge of +5, it has 4 O at 1.67 to 1.79 Å, and 4 Ag atoms have moved 0.6 to 0.7 Å off their sites.", "By these energies the crystal can't form from O₂ at 1000 K and 1 bar (−1.10 eV for O), so the growth that needs the least of that gas is taken, whether or not it is the best. From its element at 0 K, whatever else that would form, it costs 6.10 eV less.", "At a charge of +3 the defect can capture an electron from the conduction-band bottom, which frees 1.63 eV. The atoms then move, and give 0.33 eV to phonons, so the emission peaks at 1.30 eV. Of that relaxation, 0.15 eV is the correction for the cell's size, mostly for the ions' polarisation beyond it. The motion and its forces are only those within the cell. By the forces that set off that motion, the phonons' mean energy is 76 meV. That makes the band 0.37 eV wide at half its height in the cold, and 0.39 eV at 300 K. The classical barrier to capture and the Huang–Rhys factor are too sensitive to the small forces that were left on the initial structure to be given. Any error in HSE06's gap passes into these energies. Stiff modes rule the phonons' mean energy, so a Huang–Rhys factor made from it would be a lower bound. This isn't the light of a transition within V's own d or f shells, which wasn't calculated. In our tests in GaN, this method's emission peaks were 0.15 to 0.9 eV too low.", "Where V has a partly filled d or f shell, its levels are less sure, since r²SCAN misplaces such a shell. The spin isn't settled, since with three unpaired electrons the charge of 0 lies only about 0.03 eV higher than with five. At a charge of +5 the correction for the cell's size is 2.6 eV. It takes the charge as a point, and hasn't been tested here at so high a charge, so what rests on that state is less sure than usual.", "With the Fermi level less than 0.41 eV above the valence-band top its energy is below zero, so it would form until it had pushed the Fermi level back.", "At a charge of −1, where it isn't stable, the last carriers may be the band's own, which only so small a cell holds near the defect. The size correction reaches 2.6 eV, so the energy at a charge of +5 and +4 is less sure. The charge +4 is stable by only 0.06 eV, which is within this method's error, so it may not be stable at all. Its structure at a charge of 0 isn't described here, and may differ by bonds that are broken or made. Only its likeliest places were calculated, so a lower one may have been missed. Only the nearest neighbours are listed, so longer bonds may be left out. In such a compound of V, HSE06's gap may be too wide as well as too narrow, and the levels' depths err with it. The edges' error also passes into the formation energies of charged states, and of those with a shallow or localised carrier."]}, "run_times": {"this_property": ["Our DFT code, r²SCAN single point, 9 runs: from 25 s (20 atoms, 60 k-points) to 1.9 min (81 atoms, 1 k-point, spin-polarised) on 4 vCPUs, summing to 12 min.", "Our DFT code, HSE06 single point with band energies (20 atoms, 60 k-points, bands at 4 k-points): 3.6 min on 16 vCPUs (AMD EPYC).", "Our DFT code, r²SCAN single point with band energies (20 atoms, 96 k-points, bands at 4 k-points): 27 s on 4 vCPUs (AMD EPYC).", "Our DFT code, r²SCAN DFPT Γ-point phonons, permittivity and Born charges with their ground state (20 atoms, 80 k-points, further k-points of its own for the field's response): 7 s on one H100 GPU.", "pydefect, finite-size charge corrections, 46 runs: 1 to 4 s each on 4 vCPUs, summing to 1.9 min.", "Its runs, timed or not, include those on the perfect crystal, and any on an element, but not those behind its hull of competing phases."]}}